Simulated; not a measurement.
{"material": "amorphous Y₀.₈Pr₀.₂O₁.₅ on monolayer MoS₂", "family": "amorphous insulators on monolayer channels", "design": {"channel": "MoS2", "host": "Y", "guest": "Pr", "share": 0.2, "nitrogen": 0}, "what": "band alignment of amorphous Y₀.₈Pr₀.₂O₁.₅ and monolayer MoS₂, as the mean of 15 stacks", "method": "A stack is periodic, with one perfect trigonal prismatic sheet of 12 formula units between the two faces of a film of the insulator. The film was melted and quenched alone by the learned potential PET-MAD, with every mass set to 25 u, and four hydrogens on each face, which extra anions balance (two H₂O in an oxide). Restraints kept it within 21 Å, the anions apart, and each hydrogen on an anion near its face. That potential, with D3's dispersion, laid the sheet on the film and set the stack's height. Then r²SCAN+rVV10 relaxed its atoms for up to about eight steps at Γ, and r²SCAN at one other k-point lined up the sheet and the film's middle by the potentials at their atoms. The insulator's edges are medians over 6 cells of the glass alone, which PET-MAD quenched and r²SCAN relaxed. They are from PBE0 with 1/ε∞ of exact exchange, in one snapshot of PET-MAD's zero-point and 300 K vibrations. The sheet is cut from the 2H crystal, as r²SCAN+rVV10 relaxes that. Its edges are the free sheet's in HSE06, each moved as spin–orbit coupling moves r²SCAN's. The code is our DFT code, but for the crystal, the spin–orbit shifts and the glass's ε∞, which are VASP's. The optical permittivity is from r²SCAN in VASP.", "check_against_measurements": {"summary": "This method failed its check, against 20 barriers for holes by photoemission on MoS₂ and WS₂ of one or more layers. A change of insulator was 1.31 eV off (root mean square), where 0.5 was allowed and predicting no change gives 1.28. The values were 1.0 eV off, and the worst, one each of TiO₂ and ZnO, 2.5 eV. Three changes of channel on silica were 0.95 eV off, against 0.57. Six conduction edges by internal photoemission were from 0.4 eV too low to 1.4 eV too high. These figures are from before hydrogen was tethered to the anions in the melt. The channel's gap, which the barrier for electrons subtracts, is unchecked, as are the density, the permittivity and the bonds.", "properties": {}}, "known_limit": "Where our DFT code holds a lanthanide's 4f shell in the core, it uses pslibrary's PAW files with an added f projector. That projector was set by agreement with VASP, so a repeat in VASP isn't wholly independent.", "caveats": ["The barriers rest on the dipoles of the film's faces, which the potential and the assumed amount of hydrogen set, and the standard errors leave that out. The potential feels no long-range field, and nothing keeps a film unpolarised. So a stack's barriers are for the film's middle, between faces whose own can differ by 2 eV. An insulator that is grown on a sheet may meet it quite differently, and its screening of the sheet's gap isn't included.", "A stack has a gap if r²SCAN gives it over 0.3 eV at its one k-point. The others are averaged in, and the mean is unsound if they are the majority.", "The learned potential treated Pr as La. DFT has Pr with its 4f shell in the core, so the edges leave out any 4f levels.", "By our own rule, a cell is partly crystallised if its cations' strongest Bragg peak is over half a perfect crystal's. Glassy ones have 0.15 to 0.4 of it, and some lie between.", "The hybrid's gaps of these glasses can miss those of real films by about 2 eV either way. Silica's is 9.9 eV against a measured 8.9 (Afanas'ev and Stesmans, 2000).", "The quick quench leaves defects in some films, such as molecules of water, or silicon with under four anions."], "percent_of_stacks_with_a_gap": 100.0, "channel_gap_ev": 2.088, "values": {"electron_barrier_ev": 3.466, "hole_barrier_ev": -0.124, "insulator_gap_ev": 5.431, "density_g_cm3": 5.183, "optical_permittivity": 3.825}, "standard_errors_of_sampling": {"electron_barrier_ev": 0.117, "hole_barrier_ev": 0.092, "insulator_gap_ev": 0.068, "density_g_cm3": 0.029, "optical_permittivity": 0.014}, "standard_deviation_between_stacks_ev": 0.334, "with_the_glass_edges_from": {"r2scan": {"electron_barrier_ev": 3.0, "hole_barrier_ev": -1.156}, "hse06": {"electron_barrier_ev": 3.27, "hole_barrier_ev": -0.445}, "dielectric_dependent_pbe0_at_rest": {"electron_barrier_ev": 3.641, "hole_barrier_ev": 0.022}}, "partly_crystallised_but_counted_with_the_rest": {"stacks": "7 of 15", "cells_of_the_glass": "0 of 6"}, "estimate_for_four_sheets": {"how": "No such stack was calculated. Four free sheets' edges are placed by the potentials at their outermost sheet's atoms, in the monolayer's line-up. They are from a 6×6 k-mesh, which can widen the gap by about 0.1 eV.", "electron_barrier_ev": 3.474, "hole_barrier_ev": 0.416, "channel_gap_ev": 1.541}, "definitions": "The barrier for holes is the channel's valence edge less the insulator's, and that for electrons is the insulator's conduction edge less the channel's. By our own rule, the glass's valence edge passes over one filled level for every 20 anions, which in oxides usually puts it 0.2 to 0.7 eV under the highest, and with nitrogen can put it further. Its conduction edge passes over up to as many empty levels that are spread over fewer than ten atoms.", "run_times": ["r²SCAN and HSE06 on the channel in our DFT code, 2 runs (3 to 12 atoms): 8 to 30 s each on 16 vCPUs (AMD EPYC, Intel Xeon).", "melt, quench and vibrations of the glass with PET-MAD, 6 runs (100 atoms): 2,038 to 2,684 s each on 4 vCPUs (AMD EPYC).", "r²SCAN relaxation of the glass in our DFT code, 6 runs (100 atoms): 202 to 702 s each on 16 vCPUs (AMD EPYC).", "levels of the glass in our DFT code, once with HSE06 and twice with dielectric-dependent PBE0, 6 runs (100 atoms): 234 to 413 s each on 16 vCPUs (AMD EPYC, Intel Xeon).", "melt and quench of the film with PET-MAD, 16 runs (122 atoms): 1,255 to 2,001 s each on 4 vCPUs (AMD EPYC).", "relaxation of the sheet on the film with PET-MAD and D3, 16 runs (158 atoms): 314 to 650 s each on 4 vCPUs (AMD EPYC, Intel Xeon).", "r²SCAN+rVV10 relaxation of the stack in our DFT code, 15 runs (158 atoms): 95 to 262 s each on 16 vCPUs (AMD EPYC, Intel Xeon).", "r²SCAN+rVV10 relaxation of the stack in our DFT code, with no result as it stopped with an error, 2 runs: 25 to 27 s each on 16 vCPUs (AMD EPYC)."]}